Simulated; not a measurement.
{"formula": "Na2TlMnI6", "space_group": "R3", "property": "magnetic ground state among collinear orders", "method": {"name": "r²SCAN+U+rVV10 (U = 1.7 eV on Mn)", "program": "dft", "known_error": "On oxides and halides with a U in our tests, it told rightly whether a magnet has a net moment or is an antiferromagnet in 158 of 184, missed measured ordered moments by 0.3 μB on average, and gave an order to 10 of 11 that really have none. Its competing phases and elements may have used any of our builds. Put on one zero, their energies agreed within 0.13 meV per atom in nine of ten, but about one magnetic run in fifty ended in another state."}, "notes": ["The moments are spins alone, and a site's is that within a sphere whose radius is about 0.4 of its atom's shortest bond.", "A label such as I1 counts that element's sites, in the structure's order.", "The values with spin–orbit coupling rest on a further run, with no atom moved and the spins started along c. All the others leave it out.", "Moments that are too large can reverse the polarisation's sign, as they do in iron."], "caution": "Some of these results are doubtful; see the notes after them.", "structure": {"cell": {"a": 7.761, "c": 21.065}, "sites": [["Na", "3a", 0, 0, 0], ["Na", "3a", 0, 0, 0.491], ["Tl", "3a", 0, 0, 0.187], ["Mn", "3a", 0, 0, 0.6825], ["I", "9b", -0.0043, 0.6989, 0.5972], ["I", "9b", 0.0191, 0.3213, 0.7562]], "relaxed_in": "r²SCAN+U+rVV10 (U = 1.7 eV on Mn)", "starting_structure": "a calculated one from the Alexandria database"}, "values": {"magnetic_order": "ferromagnetic", "kind_of_order_is_decided_in_this_method": true, "net_moment_μB_per_formula_unit": 4.01, "magnetisation_T": 0.13, "site_moments_μB": {"Tl": -0.18, "Mn": 4.56, "I1": -0.08, "I2": -0.05}, "with_spin_orbit": {"sizes_of_spin_moments_μB": {"Tl": 0.16, "Mn": 4.56}, "net_spin_moment_μB_per_formula_unit": 4.12}, "without_it_on_the_same_k_points": {"sizes_of_spin_moments_μB": {"Tl": 0.17, "Mn": 4.56}, "net_spin_moment_μB_per_formula_unit": 4.03}, "list_of_orders": [{"order": "parallel spins", "energy_meV_per_magnetic_atom": 0}, {"order": "spins opposed in none of the Mn–Mn pairs at 7.76 Å and half at 8.33 Å", "energy_meV_per_magnetic_atom": 27}, {"order": "spins opposed in none of the Mn–Mn pairs at 7.76 Å and all at 8.33 Å", "energy_meV_per_magnetic_atom": 44}, {"order": "spins opposed in 2/3 of the Mn–Mn pairs at 7.76 Å and 2/3 at 8.33 Å", "energy_meV_per_magnetic_atom": 47}]}, "ground_state": {"method": "r²SCAN+U+rVV10", "program": "dft", "energy_above_hull_meV_per_atom": 79}, "notes_on_the_results": {"notes": ["By their coarse meshes of k-points, the list's energies can be several meV off.", "The polarisation is averaged over about 0.1 eV, and is negative since it favours the minority spin.", "This is the lowest state found from five collinear starts. The list's distances and energies, per Mn, are from rougher runs with fewer k-points, on the structure relaxed from parallel spins. With the two compared states relaxed and with the full k-points, the best other state of short period (spins opposed in none of the pairs at 7.76 Å and all at 8.33 Å) lies 43 meV per Mn higher. An order that turns over less often, as with two layers up and two down, or unevenly, as with one spin in four, lies closer to parallel spins, at +25 meV per Mn with the full k-points, but isn't counted as the best other state. The list leaves out further states, from +58 up.", "The Mn ions lie on a symmetry axis and, by a rough count from the net moment, may have their d level partly filled, and no run started from a Jahn–Teller distortion that alternates from ion to ion. So r²SCAN+U+rVV10 could have missed a gap that needs such a distortion, or an order of the orbitals or charges.", "The electrons with a U may settle in several states, and this is the lowest that a search found in this cell.", "It isn't a half-metal: the minority spin has a gap of 3.11 eV, but the bands that touch have opposite spins.", "The crystal comes out as a metal with its U, which suits insulators: a U favours moments, and an order of charges or orbitals that would open a gap can be missed."]}}